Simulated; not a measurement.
{"formula": "AuIn6Bi2", "space_group": "P2/m", "property": "plasma frequency and Fermi velocity", "method": {"name": "r²SCAN+rVV10", "program": "The DFT code and BoltzTraP2 26.3.1", "known_error": "In our tests on 28 metals, its plasma frequencies missed the measured ones by 13% in the median and were mostly too high, most of all in the magnets Fe and FeSn, at 1.7 and 2.6 times the measured."}, "notes": ["BoltzTraP2 interpolated the bands from 1680 irreducible k-points. The sums over the Fermi surface are at 300 K, without spin–orbit coupling. The plasma frequency is Drude's, unscreened. All electrons are taken to have one mean free path λ, which isn't calculated. Correlations that make electrons heavier are left out."], "structure": {"cell": {"a": 7.64, "b": 4.605, "c": 8.473, "beta": 120.44}, "sites": [["Au", "1a", 0, 0, 0], ["In", "2m", 0.281, 0, 0.8742], ["In", "2m", 0.3963, 0, 0.2991], ["In", "2n", 0.0475, 0.5, 0.2199], ["Bi", "2n", 0.2981, 0.5, 0.6378]], "relaxed_in": "r²SCAN+rVV10", "starting_structure": "a calculated one from the Alexandria database"}, "values": {"plasma_frequency_eV": 4.41, "rms_fermi_velocity_1e5_m_per_s": 7.84, "resistivity_times_mean_free_path_1e-16_ohm_m2": 21.3, "lowest_plasma_frequency_eV": 3.55, "highest_plasma_frequency_eV": 5.42, "resistivity_times_mean_free_path_along_best_axis_1e-16_ohm_m2": 15.1, "resistivity_times_mean_free_path_along_worst_axis_1e-16_ohm_m2": 30.5}, "ground_state": {"method": "r²SCAN+rVV10", "program": "dft", "energy_above_hull_meV_per_atom": 73, "magnetic_order": "none"}, "notes_on_the_results": {"notes": ["The plasma frequency is 5.42 eV at 20° from c, 4.04 along b and 3.55 at 20° from the normal to the bc plane, with a root mean square of 4.41. On their own k-mesh, these sums have 0.35 states per eV and atom at the Fermi level.", "The resistivity times λ is 15.1 × 10⁻¹⁶ Ω m² at 5° from [10−1], 23.8 along b and 30.5 at 11° from [101], with a harmonic mean of 21.3."]}, "run_times": {"this_property": ["r²SCAN+rVV10 single point with band energies, 7 runs (9 atoms, 180 k-points): from 10 s (bands at 91 k-points) to 42 s (bands at 1,680 k-points) on 16 vCPUs (AMD EPYC), summing to 3.0 min.", "BoltzTraP2, band interpolation and Boltzmann transport, 4 runs (9 atoms): from 7 s (5 bands, 91 irreducible k-points) to 15 s (6 bands, 1,680 irreducible k-points) on 4 vCPUs (AMD EPYC), summing to 39 s.", "Together these used 50 vCPU-minutes."]}}